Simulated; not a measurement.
{"formula": "TiPd", "space_group": "Pmma", "property": "phonon spectrum", "method": {"name": "harmonic phonons by finite displacements in r²SCAN", "program": "Our DFT code for the forces and phonopy 4.13 for the interpolation, with our own scripts for the force constants and sums", "known_error": "In our tests of r²SCAN, 11 of 136 crystals with a measured structure had an imaginary mode, and in 7 crystals whose lowest mode was at 20i to 73i cm⁻¹, VASP's lay within 9 cm⁻¹ of it."}, "notes": ["Those differ slightly, which adds to the error of any difference between the runs, and can by itself fail a check.", "The electrons are smeared by 0.15 eV, which weakens any anomaly that comes from the Fermi surface.", "The zone's boundary is listed only where a wave doubles the cell.", "r²SCAN can invent an imaginary mode in a magnetic metal: in our test it gave a stable ferromagnet (hcp Co) a large one, in two programs.", "The k-points can move a metal's low modes far: in our tests a denser mesh raised one by half in one metal, and made a large imaginary one real in another.", "The spectrum is that of this magnetic state, and weak moments that the real metal lacks could hide an instability.", "A negative frequency is an imaginary one.", "Wavevectors q are in the reciprocal axes of the conventional cell.", "The remaining notes are on the crystal's structure and ground state.", "A real form can lie above another if it is made at high pressure or temperature. DFT can also misrank two forms, as r²SCAN puts rutile above anatase, and hcp Co above bcc.", "r²SCAN can give a metal moments that are too large, or that the real one lacks, and can choose the wrong order."], "caution": "Some of these results are doubtful; see the notes after them.", "values": {"has_imaginary_modes": null, "highest_frequency_cm-1": 238, "optical_frequencies_at_gamma_cm-1": [77, 93, 98, 133, 159, 178, 195, 214, 224], "frequencies_at_zone_boundary_cm-1": {"q = (0, 0, 1/2)": [11, 43, 79, 90, 110, 116, 151, 153, 198, 206, 214, 216], "q = (1/2, 0, 0)": [60, 60, 73, 73, 129, 129, 130, 130, 189, 189, 211, 211], "q = (1/2, 1/2, 0)": [78, 78, 102, 102, 146, 146, 161, 161, 207, 207, 231, 231], "q = (0, 1/2, 1/2)": [91, 93, 117, 143, 145, 153, 154, 174, 190, 202, 230, 237], "q = (1/2, 0, 1/2)": [93, 93, 104, 104, 121, 121, 131, 131, 171, 171, 226, 226], "q = (1/2, 1/2, 1/2)": [103, 103, 115, 115, 132, 132, 134, 134, 211, 211, 234, 234], "q = (0, 1/2, 0)": [104, 114, 129, 144, 151, 155, 175, 183, 184, 188, 222, 238]}, "dispersion_cm-1": {"(ζ, 0, 0)": {"ζ = 0": [0, 0, 0, 77, 93, 98, 133, 159, 178, 195, 214, 224], "ζ = 1/8*": [-24, 22, 52, 87, 93, 99, 127, 157, 179, 193, 214, 223], "ζ = 5/24*": [-29, 35, 83, 91, 99, 103, 118, 153, 182, 189, 213, 222], "ζ = 1/4": [-15, 42, 88, 96, 97, 104, 108, 154, 185, 191, 211, 219], "ζ = 3/8*": [24, 59, 83, 88, 116, 119, 126, 141, 184, 189, 211, 216], "ζ = 1/2": [60, 60, 73, 73, 129, 129, 130, 130, 189, 189, 211, 211]}, "(0, ζ, 0)": {"ζ = 0": [0, 0, 0, 77, 93, 98, 133, 159, 178, 195, 214, 224], "ζ = 1/8*": [32, 35, 74, 96, 108, 127, 133, 170, 177, 190, 212, 222], "ζ = 1/4": [66, 67, 125, 127, 137, 142, 165, 175, 188, 189, 208, 215], "ζ = 3/8*": [93, 94, 141, 145, 150, 152, 167, 175, 187, 199, 217, 224], "ζ = 1/2": [104, 114, 129, 144, 151, 155, 175, 183, 184, 188, 222, 238]}, "(0, 0, ζ)": {"ζ = 0": [0, 0, 0, 77, 93, 98, 133, 159, 178, 195, 214, 224], "ζ = 1/8*": [2, 13, 44, 79, 92, 100, 136, 159, 180, 196, 215, 223], "ζ = 1/4*": [6, 26, 80, 84, 88, 106, 143, 157, 186, 199, 216, 221], "ζ = 3/8*": [10, 38, 82, 89, 103, 113, 148, 154, 194, 203, 217, 217], "ζ = 1/2": [11, 43, 79, 90, 110, 116, 151, 153, 198, 206, 214, 216]}}, "density_of_states": {"bin_width_cm-1": 20, "percent_of_modes": [0, 1, 2, 4, 11, 14, 13, 13, 9, 10, 15, 6], "percent_imaginary": 0.1}, "mean_frequency_cm-1": null, "zero_point_energy_meV_per_atom": null, "vibrational_entropy_J_per_K_mol_atoms": null, "isochoric_heat_capacity_J_per_K_mol_atoms": null}, "structure": {"cell": {"a": 4.504, "b": 2.84, "c": 4.856}, "sites": [["Ti", "2e", 0.25, 0, 0.1931], ["Pd", "2f", 0.25, 0.5, 0.6824]], "relaxed_in": "r²SCAN", "starting_structure": "a calculated one from the Materials Project"}, "ground_state": {"method": "r²SCAN", "program": "our DFT code", "energy_above_hull_meV_per_atom": 6, "magnetic_order": "antiferromagnetic", "kind_of_order_is_decided_in_this_method": false}, "notes_on_the_results": {"notes": ["The force constants are from frozen waves at 12 distinct wavevectors, on a superlattice that is at least 9 Å across. The softest waves were calculated again with more k-points. One more wave was calculated, where the interpolation was imaginary.", "It isn't settled whether any mode is imaginary. The lowest calculated mode is 15i cm⁻¹ at q = (1/4, 0, 0). That mode's stiffness is within the calculation's noise of zero. It has 71% of its kinetic energy on Pd and 29% on Ti, and moves the atoms mostly along c.", "The sums over the modes don't count as values, since they need every mode to be real, which is in doubt. With every imaginary mode taken as a real one of the same size, the sums over the zone give a mean frequency of 148 cm⁻¹, a zero-point energy of 27.5 meV per atom, and at 298 K an entropy of 35.6 and a heat capacity of 23.8 J/(K·mol of atoms).", "The forces are those of its calculated antiferromagnetic order at 0 K.", "The dispersion's lines are in the reciprocal axes of the conventional cell, and run from Γ up to the wave that doubles the primitive cell. A point with * is interpolated, which is least sure for the lowest branches, and can make a real mode imaginary. On a superlattice under 10 Å across, a low mode with * can be off by half or more, as one was in our test of HfVGe. A mode with * that lies below the lowest calculated one may be the interpolation's own error. Here the interpolation may well make the lowest modes too soft.", "The remaining notes are on the crystal's structure and ground state.", "The crystal lies 6 meV per atom above another structure of this formula, one built by analogy in space group P31m.", "The magnetic order is undecided, since the lowest states are too close to rank with confidence."]}, "run_times": {"this_property": ["Our DFT code, r²SCAN single point, 27 runs (spin-polarised): from 21 s (8 atoms, 1,152 k-points) to 3.3 min (8 atoms, 2,880 k-points) on 16 vCPUs, summing to 45 min.", "Our DFT code, r²SCAN single point, 10 runs (32 atoms, spin-polarised): from 36 min to 46 min (both of those: 288 k-points) on 16 vCPUs, summing to 6.8 h.", "phonopy, phonon spectrum and thermal properties from given force constants (4 atoms): 2 s on 4 vCPUs (AMD EPYC).", "phonopy, phonon density of states from given force constants (4 atoms): 2 s on 4 vCPUs (AMD EPYC).", "phonopy, phonon dispersion from given force constants (4 atoms): 2 s on 4 vCPUs (AMD EPYC).", "Together these used 121 vCPU-hours."]}}